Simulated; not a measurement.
{"material": "Ge₀.₉₆₈₇₅Sn₀.₀₃₁₂₅/Al₀.₃₁₂₅Ga₀.₆₈₇₅As on Ge(110)", "family": "junctions between semiconductors of different families", "design": {"substrate": "Ge", "face": "110", "first": "Ge0.96875Sn0.03125", "second": "Al0.3125Ga0.6875As"}, "junction": "Ge₀.₉₆₈₇₅Sn₀.₀₃₁₂₅/Al₀.₃₁₂₅Ga₀.₆₈₇₅As on Ge(110)", "substrate": "Ge", "face": "110", "method": "VASP. Each layer is strained to the substrate's lattice and relaxed in r²SCAN+rVV10. Its band edges are HSE06's, plus the shift that spin–orbit coupling gives the valence edge in r²SCAN. A superlattice of the two, relaxed in r²SCAN, lines them up. An alloy's conduction edge is the centre of its lowest unfolded valley. Its valence edge comes from the centre of its cell's three top levels, split again by the standard three-band formula, with its parents' calculated splitting under this strain and the cell's own strength of spin–orbit coupling.", "check_against_measurements": {"summary": "Against 14 measured junctions between families, the barrier for holes missed by 0.38 eV on average and by up to 0.75. Ten have germanium or its tin alloy as one side, six of them from one laboratory, and all ten steps came out too large in size. Only two join a III–V to a II–VI, and both came out about 0.2 eV too small. The other two, with silicon and copper chloride, came out 0.6 eV too small, and silicon-rich layers were left out of these rules after that was seen. Ten were measured on (001), where the offset depends on the interface's make-up, and all were calculated on (110). Barriers for electrons missed by 0.34 on average, their changes were no better than predicting none, and the gaps weren't scored.", "properties": {"barrier for holes": {"bar": "missed, with values 0.38 eV off on average against a bar of 0.34, though its error in a change is 0.17 where predicting no change has 0.49", "least_change_taken_as_resolved": "0.65 eV"}}, "failed": {"barrier for electrons": "an error in a change of 0.34 eV, against a bar of 0.17 and 0.33 for predicting no change"}}, "limits": "The atoms are at rest and the interfaces abrupt. Each layer is taken as coherent and uniform, whether or not it could be grown so. This method's gaps are mostly too small, by up to about 0.3 eV in cubic III–V compounds, 0.5 in cubic II–VI ones and 0.9 in ZnO, so it can close a narrow gap that is really open. Real interfaces between families mix and dope each other, which is left out. Against the centre of the top levels in cells of 256 atoms, in r²SCAN without spin–orbit coupling, an alloy's valence edge was mostly within 0.04 eV, but up to 0.12 too low in alloys of very unlike anions, whose highest, partly localised level lay up to 0.18 above it. The small cell also mixes the valleys, so the conduction edge can lie 0.3 eV above the cell's lowest level, and is then uncertain by about 0.1.", "definition": "A barrier is the step in energy that a carrier meets in passing from the first layer into the second, as the mean of the superlattice's two interfaces. For electrons it is the second layer's conduction edge less the first's, and for holes the first layer's valence edge less the second's.", "barriers_eV": {"HSE06": {"electrons": 0.28, "holes": 0.865}, "HSE06 with spin–orbit coupling": {"electrons": 0.28, "holes": 0.86}}, "alignment_as_calculated": "of type I, with both carriers in the first layer, though its smaller barrier is near enough to zero for the method's error to change the type", "first_layer": {"material": "Ge0.96875Sn0.03125", "cell": "one special quasirandom structure of 32 atoms", "unstrained_a_by_Vegards_law_A": 5.678, "mean_strain_in_plane_percent": -0.49, "strain_along_growth_axis_percent": 0.32, "mean_tensile_stress_in_plane_GPa": -0.9, "mean_bond_lengths_A": {"Ge–Ge": 2.446, "Ge–Sn": 2.568}, "band_gap_eV": {"HSE06": 0.677, "HSE06 with spin–orbit coupling": 0.579}, "HSE06_valleys_above_conduction_edge_eV": {"L": [0.09, 0.09, 0.0, 0.0], "Γ": [0.05], "Δ": [0.32, 0.32, 0.27], "X": [0.48, 0.48, 0.4]}, "splitting_of_top_two_valence_bands_from_its_parents_under_this_strain_eV": 0.041, "small_cells_own_highest_level_above_the_valence_edge_eV": -0.001, "structure_before_relaxing": {"cell_A": [[7.99, 0.0, 0.0], [0.0, 11.3, 0.0], [0.0, 0.0, 8.054]], "symbols": ["Ge", "Ge", "Ge", "Ge", "Ge", "Ge", "Ge", "Ge", "Ge", "Ge", "Ge", "Ge", "Ge", "Ge", "Ge", "Ge", "Ge", "Ge", "Ge", "Ge", "Ge", "Ge", "Ge", "Ge", "Ge", "Ge", "Ge", "Ge", "Ge", "Sn", "Ge", "Ge"], "positions_A": [[0.0, 0.0, 1.007], [0.0, 1.412, 3.02], [1.998, 2.825, 3.02], [1.998, 4.238, 1.007], [0.0, 0.0, 5.034], [0.0, 1.412, 7.047], [1.998, 2.825, 7.047], [1.998, 4.238, 5.034], [0.0, 5.65, 1.007], [0.0, 7.062, 3.02], [1.998, 8.475, 3.02], [1.998, 9.888, 1.007], [0.0, 5.65, 5.034], [0.0, 7.062, 7.047], [1.998, 8.475, 7.047], [1.998, 9.888, 5.034], [3.995, 0.0, 1.007], [3.995, 1.412, 3.02], [5.993, 2.825, 3.02], [5.993, 4.238, 1.007], [3.995, 0.0, 5.034], [3.995, 1.412, 7.047], [5.993, 2.825, 7.047], [5.993, 4.238, 5.034], [3.995, 5.65, 1.007], [3.995, 7.062, 3.02], [5.993, 8.475, 3.02], [5.993, 9.888, 1.007], [3.995, 5.65, 5.034], [3.995, 7.062, 7.047], [5.993, 8.475, 7.047], [5.993, 9.888, 5.034]]}, "structure_after_relaxing": {"cell_A": [[7.99, 0.0, 0.0], [0.0, 11.3, 0.0], [0.0, 0.0, 8.055]], "symbols": ["Ge", "Ge", "Ge", "Ge", "Ge", "Ge", "Ge", "Ge", "Ge", "Ge", "Ge", "Ge", "Ge", "Ge", "Ge", "Ge", "Ge", "Ge", "Ge", "Ge", "Ge", "Ge", "Ge", "Ge", "Ge", "Ge", "Ge", "Ge", "Ge", "Sn", "Ge", "Ge"], "positions_A": [[0.0, 0.027, 1.023], [-0.0, 1.409, 3.021], [1.981, 2.804, 3.021], [1.981, 4.211, 1.023], [-0.0, 0.027, 5.018], [0.0, 1.411, 7.048], [1.998, 2.827, 7.048], [1.981, 4.211, 5.018], [-0.0, 5.656, 1.007], [0.0, 7.059, 3.021], [1.996, 8.475, 3.021], [1.982, 9.908, 1.022], [-0.0, 5.656, 5.034], [-0.0, 7.069, 7.048], [1.914, 8.555, 7.048], [1.982, 9.908, 5.019], [3.995, 0.004, 1.007], [3.995, 1.409, 3.021], [6.01, 2.804, 3.021], [6.009, 4.211, 1.023], [3.995, 0.004, 5.034], [3.995, 1.41, 7.048], [5.993, 2.827, 7.048], [6.009, 4.211, 5.018], [3.995, 5.575, 1.093], [3.995, 7.052, 3.021], [5.994, 8.475, 3.021], [6.009, 9.908, 1.022], [3.995, 5.575, 4.948], [3.995, 7.057, 7.048], [6.077, 8.555, 7.048], [6.009, 9.908, 5.019]]}}, "second_layer": {"material": "Al0.3125Ga0.6875As", "cell": "one special quasirandom structure of 32 atoms", "unstrained_a_by_Vegards_law_A": 5.656, "mean_strain_in_plane_percent": -0.11, "strain_along_growth_axis_percent": 0.04, "mean_tensile_stress_in_plane_GPa": -0.2, "mean_bond_lengths_A": {"Al–As": 2.447, "Ga–As": 2.448}, "band_gap_eV": {"HSE06": 1.822, "HSE06 with spin–orbit coupling": 1.719}, "HSE06_valleys_above_conduction_edge_eV": {"Γ": [0.0], "X": [0.22, 0.22, 0.21], "L": [0.26, 0.23, 0.22, 0.21], "Δ": [0.25, 0.25, 0.24]}, "splitting_of_top_two_valence_bands_from_its_parents_under_this_strain_eV": 0.009, "small_cells_own_highest_level_above_the_valence_edge_eV": -0.002, "structure_before_relaxing": {"cell_A": [[7.99, 0.0, 0.0], [0.0, 11.3, 0.0], [0.0, 0.0, 8.004]], "symbols": ["Al", "As", "Ga", "As", "Al", "As", "Al", "As", "Ga", "As", "Al", "As", "Ga", "As", "Ga", "As", "Al", "As", "Ga", "As", "Ga", "As", "Ga", "As", "Ga", "As", "Ga", "As", "Ga", "As", "Ga", "As"], "positions_A": [[0.0, 0.0, 1.0], [0.0, 1.412, 3.001], [1.998, 2.825, 3.001], [1.998, 4.238, 1.0], [0.0, 0.0, 5.002], [0.0, 1.412, 7.003], [1.998, 2.825, 7.003], [1.998, 4.238, 5.002], [0.0, 5.65, 1.0], [0.0, 7.062, 3.001], [1.998, 8.475, 3.001], [1.998, 9.888, 1.0], [0.0, 5.65, 5.002], [0.0, 7.062, 7.003], [1.998, 8.475, 7.003], [1.998, 9.888, 5.002], [3.995, 0.0, 1.0], [3.995, 1.412, 3.001], [5.993, 2.825, 3.001], [5.993, 4.238, 1.0], [3.995, 0.0, 5.002], [3.995, 1.412, 7.003], [5.993, 2.825, 7.003], [5.993, 4.238, 5.002], [3.995, 5.65, 1.0], [3.995, 7.062, 3.001], [5.993, 8.475, 3.001], [5.993, 9.888, 1.0], [3.995, 5.65, 5.002], [3.995, 7.062, 7.003], [5.993, 8.475, 7.003], [5.993, 9.888, 5.002]]}, "structure_after_relaxing": {"cell_A": [[7.99, 0.0, 0.0], [0.0, 11.3, 0.0], [0.0, 0.0, 8.002]], "symbols": ["Al", "As", "Ga", "As", "Al", "As", "Al", "As", "Ga", "As", "Al", "As", "Ga", "As", "Ga", "As", "Al", "As", "Ga", "As", "Ga", "As", "Ga", "As", "Ga", "As", "Ga", "As", "Ga", "As", "Ga", "As"], "positions_A": [[-0.001, 0.001, 0.998], [0.0, 1.411, 3.001], [1.998, 2.831, 3.002], [1.999, 4.238, 0.999], [-0.0, 0.005, 5.004], [0.0, 1.414, 7.003], [1.997, 2.828, 7.0], [1.998, 4.24, 5.003], [-0.001, 5.65, 1.003], [0.001, 7.063, 3.002], [1.999, 8.474, 3.0], [1.997, 9.888, 1.001], [-0.001, 5.65, 4.999], [-0.001, 7.06, 7.001], [1.999, 8.473, 7.001], [1.996, 9.887, 5.0], [3.996, -0.003, 0.998], [3.995, 1.411, 2.999], [5.993, 2.829, 3.003], [5.992, 4.237, 1.0], [3.997, 0.0, 5.002], [3.994, 1.413, 7.003], [5.992, 2.827, 7.001], [5.992, 4.239, 5.003], [3.996, 5.651, 1.002], [3.995, 7.061, 3.001], [5.991, 8.47, 3.001], [5.993, 9.887, 1.002], [3.996, 5.65, 4.999], [3.995, 7.059, 7.002], [5.991, 8.472, 7.002], [5.995, 9.886, 5.0]]}}, "superlattice_before_relaxing": {"cell_A": [[7.99, 0.0, 0.0], [0.0, 11.3, 0.0], [0.0, 0.0, 32.115]], "symbols": ["Ge", "Ge", "Ge", "Ge", "Ge", "Ge", "Ge", "Ge", "Ge", "Ge", "Ge", "Ge", "Ge", "Ge", "Ge", "Ge", "Ge", "Ge", "Ge", "Ge", "Ge", "Ge", "Ge", "Ge", "Ge", "Ge", "Ge", "Ge", "Ge", "Sn", "Ge", "Ge", "Ge", "Ge", "Ge", "Ge", "Ge", "Ge", "Ge", "Ge", "Ge", "Ge", "Ge", "Ge", "Ge", "Ge", "Ge", "Ge", "Ge", "Ge", "Ge", "Ge", "Ge", "Ge", "Ge", "Ge", "Ge", "Ge", "Ge", "Ge", "Ge", "Sn", "Ge", "Ge", "Al", "As", "Ga", "As", "Al", "As", "Al", "As", "Ga", "As", "Al", "As", "Ga", "As", "Ga", "As", "Al", "As", "Ga", "As", "Ga", "As", "Ga", "As", "Ga", "As", "Ga", "As", "Ga", "As", "Ga", "As", "Al", "As", "Ga", "As", "Al", "As", "Al", "As", "Ga", "As", "Al", "As", "Ga", "As", "Ga", "As", "Al", "As", "Ga", "As", "Ga", "As", "Ga", "As", "Ga", "As", "Ga", "As", "Ga", "As", "Ga", "As"], "positions_A": [[0.0, 0.027, 1.023], [0.0, 1.409, 3.021], [1.981, 2.804, 3.021], [1.981, 4.211, 1.023], [0.0, 0.027, 5.018], [0.0, 1.411, 7.048], [1.998, 2.827, 7.048], [1.981, 4.211, 5.018], [0.0, 5.656, 1.007], [0.0, 7.059, 3.021], [1.996, 8.475, 3.021], [1.982, 9.908, 1.022], [0.0, 5.656, 5.034], [0.0, 7.069, 7.048], [1.914, 8.555, 7.048], [1.982, 9.908, 5.019], [3.995, 0.004, 1.007], [3.995, 1.409, 3.021], [6.01, 2.804, 3.021], [6.009, 4.211, 1.023], [3.995, 0.004, 5.034], [3.995, 1.41, 7.048], [5.993, 2.827, 7.048], [6.009, 4.211, 5.018], [3.995, 5.575, 1.093], [3.995, 7.052, 3.021], [5.994, 8.475, 3.021], [6.009, 9.908, 1.022], [3.995, 5.575, 4.948], [3.995, 7.057, 7.048], [6.077, 8.555, 7.048], [6.009, 9.908, 5.019], [0.0, 0.027, 9.078], [0.0, 1.409, 11.076], [1.981, 2.804, 11.076], [1.981, 4.211, 9.078], [0.0, 0.027, 13.074], [0.0, 1.411, 15.104], [1.998, 2.827, 15.104], [1.981, 4.211, 13.074], [0.0, 5.656, 9.063], [0.0, 7.059, 11.076], [1.996, 8.475, 11.076], [1.982, 9.908, 9.078], [0.0, 5.656, 13.089], [0.0, 7.069, 15.104], [1.914, 8.555, 15.104], [1.982, 9.908, 13.074], [3.995, 0.004, 9.062], [3.995, 1.409, 11.076], [6.01, 2.804, 11.076], [6.009, 4.211, 9.078], [3.995, 0.004, 13.09], [3.995, 1.41, 15.104], [5.993, 2.827, 15.104], [6.009, 4.211, 13.074], [3.995, 5.575, 9.149], [3.995, 7.052, 11.076], [5.994, 8.475, 11.076], [6.009, 9.908, 9.078], [3.995, 5.575, 13.003], [3.995, 7.057, 15.104], [6.077, 8.555, 15.104], [6.009, 9.908, 13.074], [7.989, 0.001, 17.109], [0.0, 1.411, 19.111], [1.998, 2.831, 19.113], [1.999, 4.238, 17.109], [7.99, 0.005, 21.115], [0.0, 1.414, 23.113], [1.997, 2.828, 23.111], [1.998, 4.24, 21.113], [7.989, 5.65, 17.113], [0.001, 7.063, 19.113], [1.999, 8.474, 19.11], [1.997, 9.888, 17.112], [7.989, 5.65, 21.11], [7.99, 7.06, 23.111], [1.999, 8.473, 23.112], [1.996, 9.887, 21.11], [3.996, 11.297, 17.108], [3.995, 1.411, 19.109], [5.993, 2.829, 19.113], [5.992, 4.237, 17.11], [3.997, 0.0, 21.113], [3.994, 1.413, 23.114], [5.992, 2.827, 23.111], [5.992, 4.239, 21.113], [3.996, 5.651, 17.113], [3.995, 7.061, 19.111], [5.991, 8.47, 19.112], [5.993, 9.887, 17.112], [3.996, 5.65, 21.11], [3.995, 7.059, 23.112], [5.991, 8.472, 23.112], [5.995, 9.886, 21.111], [7.989, 0.001, 25.111], [0.0, 1.411, 27.113], [1.998, 2.831, 27.115], [1.999, 4.238, 25.111], [7.99, 0.005, 29.117], [0.0, 1.414, 31.115], [1.997, 2.828, 31.113], [1.998, 4.24, 29.115], [7.989, 5.65, 25.115], [0.001, 7.063, 27.115], [1.999, 8.474, 27.112], [1.997, 9.888, 25.114], [7.989, 5.65, 29.112], [7.99, 7.06, 31.113], [1.999, 8.473, 31.114], [1.996, 9.887, 29.112], [3.996, 11.297, 25.11], [3.995, 1.411, 27.111], [5.993, 2.829, 27.115], [5.992, 4.237, 25.112], [3.997, 0.0, 29.115], [3.994, 1.413, 31.116], [5.992, 2.827, 31.113], [5.992, 4.239, 29.115], [3.996, 5.651, 25.115], [3.995, 7.061, 27.113], [5.991, 8.47, 27.114], [5.993, 9.887, 25.114], [3.996, 5.65, 29.112], [3.995, 7.059, 31.114], [5.991, 8.472, 31.114], [5.995, 9.886, 29.113]]}, "superlattice_after_relaxing": {"cell_A": [[7.99, 0.0, 0.0], [0.0, 11.3, 0.0], [0.0, 0.0, 32.115]], "symbols": ["Ge", "Ge", "Ge", "Ge", "Ge", "Ge", "Ge", "Ge", "Ge", "Ge", "Ge", "Ge", "Ge", "Ge", "Ge", "Ge", "Ge", "Ge", "Ge", "Ge", "Ge", "Ge", "Ge", "Ge", "Ge", "Ge", "Ge", "Ge", "Ge", "Sn", "Ge", "Ge", "Ge", "Ge", "Ge", "Ge", "Ge", "Ge", "Ge", "Ge", "Ge", "Ge", "Ge", "Ge", "Ge", "Ge", "Ge", "Ge", "Ge", "Ge", "Ge", "Ge", "Ge", "Ge", "Ge", "Ge", "Ge", "Ge", "Ge", "Ge", "Ge", "Sn", "Ge", "Ge", "Al", "As", "Ga", "As", "Al", "As", "Al", "As", "Ga", "As", "Al", "As", "Ga", "As", "Ga", "As", "Al", "As", "Ga", "As", "Ga", "As", "Ga", "As", "Ga", "As", "Ga", "As", "Ga", "As", "Ga", "As", "Al", "As", "Ga", "As", "Al", "As", "Al", "As", "Ga", "As", "Al", "As", "Ga", "As", "Ga", "As", "Al", "As", "Ga", "As", "Ga", "As", "Ga", "As", "Ga", "As", "Ga", "As", "Ga", "As", "Ga", "As"], "positions_A": [[-0.001, 0.003, 1.042], [0.002, 1.497, 2.978], [1.987, 2.91, 3.003], [1.999, 4.266, 0.972], [0.0, 0.12, 4.993], [0.0, 1.497, 7.028], [1.998, 2.912, 7.046], [1.979, 4.287, 5.014], [0.004, 5.678, 1.051], [-0.001, 7.153, 3.015], [1.996, 8.566, 3.033], [2.001, 9.902, 0.987], [-0.0, 5.735, 5.018], [-0.0, 7.15, 7.031], [1.914, 8.636, 7.043], [1.98, 9.996, 5.023], [3.996, 0.017, 1.057], [3.993, 1.504, 3.013], [6.004, 2.902, 3.003], [5.991, 4.274, 0.981], [3.995, 0.09, 5.023], [3.995, 1.493, 7.035], [5.991, 2.911, 7.045], [6.011, 4.287, 5.011], [3.991, 5.683, 1.02], [3.996, 7.153, 2.969], [5.994, 8.568, 3.035], [5.989, 9.902, 0.988], [3.995, 5.648, 4.89], [3.995, 7.132, 7.002], [6.076, 8.636, 7.044], [6.01, 9.998, 5.024], [-0.0, 0.108, 9.054], [-0.0, 1.491, 11.05], [1.98, 2.889, 11.073], [1.981, 4.296, 9.075], [-0.0, 0.127, 13.053], [-0.001, 1.437, 15.121], [1.997, 2.85, 15.049], [1.98, 4.308, 13.069], [-0.0, 5.74, 9.046], [-0.0, 7.145, 11.055], [1.996, 8.56, 11.074], [1.982, 9.989, 9.072], [0.0, 5.754, 13.068], [-0.001, 7.098, 15.121], [1.917, 8.578, 15.053], [1.98, 10.005, 13.068], [3.995, 0.087, 9.046], [3.995, 1.492, 11.055], [6.01, 2.889, 11.072], [6.009, 4.296, 9.073], [3.995, 0.101, 13.07], [3.996, 1.439, 15.119], [5.993, 2.851, 15.048], [6.011, 4.308, 13.068], [3.995, 5.662, 9.118], [3.995, 7.138, 11.051], [5.994, 8.56, 11.074], [6.008, 9.989, 9.073], [3.995, 5.669, 12.982], [3.996, 7.073, 15.138], [6.074, 8.579, 15.056], [6.01, 10.005, 13.069], [7.991, -0.003, 17.124], [0.001, 1.324, 19.167], [1.99, 2.734, 19.131], [1.978, 4.161, 17.139], [7.99, -0.085, 21.15], [0.001, 1.334, 23.136], [1.996, 2.748, 23.115], [1.999, 4.164, 21.12], [7.989, 5.627, 17.077], [0.002, 6.975, 19.125], [1.998, 8.384, 19.12], [1.982, 9.862, 17.146], [7.989, 5.575, 21.126], [7.99, 6.984, 23.127], [1.999, 8.397, 23.12], [1.997, 9.806, 21.115], [3.994, 11.27, 17.098], [3.995, 1.327, 19.136], [6.0, 2.732, 19.132], [6.012, 4.16, 17.14], [3.998, -0.081, 21.134], [3.994, 1.335, 23.132], [5.993, 2.75, 23.116], [5.992, 4.164, 21.12], [3.997, 5.543, 17.196], [3.992, 6.972, 19.171], [5.992, 8.378, 19.117], [6.008, 9.865, 17.146], [3.996, 5.577, 21.161], [3.996, 6.987, 23.15], [5.992, 8.396, 23.121], [5.994, 9.804, 21.115], [7.989, -0.077, 25.131], [0.0, 1.332, 27.132], [1.998, 2.75, 27.111], [1.999, 4.159, 25.112], [7.988, -0.088, 29.124], [-0.006, 1.358, 31.107], [1.995, 2.78, 31.127], [1.998, 4.152, 29.105], [7.99, 5.573, 25.129], [0.002, 6.984, 27.131], [1.999, 8.397, 27.114], [1.997, 9.813, 25.12], [7.988, 5.561, 29.126], [7.99, 7.019, 31.108], [2.002, 8.448, 31.151], [1.994, 9.804, 29.108], [3.997, 11.218, 25.126], [3.996, 1.331, 27.128], [5.993, 2.748, 27.115], [5.993, 4.159, 25.115], [3.998, -0.093, 29.128], [4.0, 1.361, 31.112], [5.993, 2.802, 31.155], [5.993, 4.149, 29.11], [3.997, 5.572, 25.137], [3.993, 6.984, 27.129], [5.992, 8.39, 27.116], [5.995, 9.811, 25.12], [3.998, 5.561, 29.117], [3.994, 7.016, 31.088], [5.987, 8.445, 31.151], [5.996, 9.8, 29.109]]}, "run_times": ["r²SCAN+rVV10 relaxation of a strained layer in VASP, 2 runs (32 atoms): 751 to 2,296 s each on 16 vCPUs (AMD EPYC).", "r²SCAN and HSE06 levels of a strained layer in VASP, 2 runs (32 atoms): 1,560 to 4,243 s each on 16 vCPUs (AMD EPYC, Intel Xeon).", "r²SCAN levels of a strained layer, without and with spin–orbit coupling, in VASP, 2 runs (32 atoms): 655 to 1,280 s each on 16 vCPUs (AMD EPYC).", "r²SCAN relaxation of the superlattice in VASP (128 atoms): 2,405 s on 60 vCPUs (AMD EPYC)."]}